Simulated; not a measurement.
{"formula": "Sr2VF7", "space_group": "P2_1/c", "property": "orbital make-up of the electronic states", "method": {"name": "r²SCAN+U (U = 1 eV on V), with Löwdin's projections of the states", "program": "our DFT code", "known_error": "In our tests on eleven compounds of Cr to Ni, VASP's U, which acts on other orbitals than our DFT code's, gave the d states 1 to 9 points more of the valence edge, in one made the lowest empty state another band's, and moved the d states' centre up by up to 0.4 eV and the anion's p down by up to 0.6 in the five where those were compared, while another choice of orbitals often changes a share by 10 to 60% of itself."}, "notes": ["Our DFT code projects the states on free atoms' orbitals, made orthogonal by Löwdin's method, and our own script averages over energy, so counts and shares are approximate.", "A shell's centre is the mean energy of the middle 80% of its filled states, over all its element's atoms, and its marks are the means around their 10% and 90% points. Its count includes its share of the bonds, so a formally empty shell has one too.", "What a shell has below the lowest energy that is counted, as in the 2s bands of N, O and F, is left out, so its count can be short.", "Energies are from the valence-band top, and states are counted down to −12 eV. A shell may have gaps between its marks, so its centre is a mean and needn't be a level. Weight in a distant band can pull a mark far out, and the centre too.", "The U lowers the filled states of the shell that it acts on and raises the empty ones, so these figures depend on its size.", "The shares of the highest filled and the lowest empty state are means over any states that are degenerate with them. Those within 0.3 eV can differ, since a flatter band nearby can outweigh that state.", "The rest of the states lies in shells that aren't named, such as most elements' outer s, or in no orbital, as between the atoms. Most metals' empty p shells aren't projected on, so their neighbours' counts and shares take in part of that weight.", "The empty d shell of Sr is projected on for the shares, and not for the counts.", "The d shell of Sr is wide enough to take in part of the neighbours' states, so its weight in the filled states can be too high.", "The remaining notes are on the crystal's structure and ground state.", "In our tests on five chlorides and bromides, the gap in r²SCAN with a U was up to 1.5 eV too narrow. We have tested no fluoride, whose gap may be several eV too narrow.", "r²SCAN+U can choose the wrong magnetic order, or give one to a crystal that really has none."], "caution": "The crystal's structure or ground state is in some doubt; see the notes after the results.", "structure": {"cell": {"a": 5.375, "b": 12.08, "c": 8.149, "beta": 90.5}, "sites": [["Sr", "4e", 0.2368, 0.0609, 0.3206], ["Sr", "4e", 0.2353, 0.7187, 0.4499], ["V", "4e", 0.2815, 0.126, 0.7807], ["F", "4e", 0.0215, 0.1056, 0.594], ["F", "4e", 0.0223, 0.248, 0.3009], ["F", "4e", 0.1935, 0.1311, 0.0174], ["F", "4e", 0.2071, 0.5363, 0.2831], ["F", "4e", 0.4002, 0.5739, 0.6274], ["F", "4e", 0.4854, 0.2328, 0.2928], ["F", "4e", 0.4877, 0.1062, 0.5765]], "relaxed_in": "r²SCAN+U (U = 1 eV on V)", "starting_structure": "a guess, made by putting other elements into another crystal's structure, and relaxing or resizing it with learned potentials"}, "values": {"filled_shells": {"V 3d": {"electrons_per_atom": 2.9, "centre_eV": -2.15, "lower_mark_eV": -5.5, "upper_mark_eV": 0.0}, "F 2p": {"electrons_per_atom": 5.7, "centre_eV": -4.2, "lower_mark_eV": -5.5, "upper_mark_eV": -3.0}}, "shares_within_0.3_eV_of_the_valence_band_top_percent": {"V 3d": 81, "F 2p": 17, "Sr 4d": 1, "the rest": 1}, "shares_within_0.3_eV_of_the_conduction_band_bottom_percent": {"V 3d": 84, "F 2p": 12, "Sr 4d": 1, "the rest": 3}, "shares_of_the_highest_filled_state_percent": {"V 3d": 78, "F 2p": 20, "the rest": 1}, "shares_of_the_lowest_empty_state_percent": {"V 3d": 83, "F 2p": 11, "Sr 4d": 3, "the rest": 3}, "other_spins_edge_below_the_valence_band_top_eV": 2.8, "other_spins_edge_above_the_conduction_band_bottom_eV": 1.2, "top_and_bottom_have_opposite_spins": false}, "ground_state": {"method": "r²SCAN+U", "program": "our DFT code", "energy_above_hull_meV_per_atom": 0, "magnetic_order": "ferromagnetic", "kind_of_order_is_decided_in_this_method": false}, "notes_on_the_results": {"notes": ["The remaining notes are on the crystal's structure and ground state.", "The magnetic order is undecided, since the lowest states are too close to rank with confidence.", "The gap depends on the order: in r²SCAN+U and on the same k-points, another state, with opposed spins and no net moment, has a gap that is 0.08 eV wider.", "The electrons with a U may settle in several states, and this is the lowest that a search found in this cell."]}, "run_times": {"this_property": ["Our DFT code, r²SCAN+U single point with density of states, 2 runs (40 atoms, 45 k-points, 385-point k-mesh for the density of states, spin-polarised): 14 to 15 min each on 16 vCPUs (AMD EPYC).", "Of these, the runs added for the analysis of the shells (methods run: r²SCAN+U) used 3.8 vCPU-hours.", "Of these, the runs added for the analysis of the band edges (methods run: r²SCAN+U) used 4.0 vCPU-hours.", "A calculation may also rest on runs that weren't added for it."]}}